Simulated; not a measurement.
{"formula": "Ba3CdTa2O9", "space_group": "P-3m1", "property": "point defect", "of": {"defect": "In on Cd's site"}, "method": {"name": "r²SCAN supercell at one k-point, searched from several starting structures in PBEsol, relaxed in VASP, given its energies by single points in our DFT code, corrected for its size, and set against HSE06's band edges", "program": "VASP 6.6.1 for the supercells' structures, with our DFT code for their energies, our DFT code for the band edges and the permittivity, and pydefect 0.10.1 for the correction", "known_error": "Twenty donors' levels were 0.15 eV from measured ones on average, but the seven deeper than 0.1 eV were 0.4 off and the worst 1.4; formation energies were 0.5 eV off for Schottky and Frenkel pairs, nearly all in halides, and a like calculation of neutral oxygen vacancies was 0.8 eV off. All those tests but the oxygen vacancies' had VASP's energies for the supercells, and not our DFT code's. The cells weren't relaxed again in our DFT code, which would usually change the energies only slightly."}, "notes": ["Charges from +1 to −1 were calculated, in a supercell of 90 atoms whose images lie 10.2 Å apart. There, at one mean-value k-point, away from Γ, VASP relaxed ten defect structures with PBEsol, and then, with r²SCAN, the best at each charge that the defect held. A relaxation stops, often at its first step in the second functional, once it is predicted to gain under 4 meV more in the first or 8 meV in the second, and that gain is counted. One that runs out of steps may have up to 50 meV left. The size correction (after Kumagai and Oba) uses a static permittivity of 32 to 52 by axis.", "Only the nearest neighbours are listed, so longer bonds may be left out. In such a compound of Ta, HSE06's gap may be too wide as well as too narrow, and the levels' depths err with it. The edges' error also passes into the formation energies of charged states, and of those with a shallow or localised carrier.", "The remaining notes are on the crystal's structure and ground state.", "In a wide-gap oxide of Ti, V, Nb, Ta, Mo or W, the gap in r²SCAN is typically 0 to 15% below the measured edge of absorption, by our tests.", "With spin–orbit coupling a gap in r²SCAN is usually too narrow, so it needn't be nearer the real one than the gap without."], "caution": "Some of these results are doubtful; see the notes after them.", "values": {"host_band_gap_eV": 5.09, "stable_charges": null, "transition_levels": [{"charges": "+1/0", "above_valence_band_eV": null, "below_conduction_band_eV": null}, {"charges": "0/-1", "above_valence_band_eV": null, "below_conduction_band_eV": null}], "formation_energy_with_fermi_level_at_valence_band_top_eV": {"+1": -3.29, "0": null, "-1": 6.57}, "formation_energy_with_fermi_level_in_mid_gap_eV": -0.75, "growth_for_these_energies": {"favours_the_defect": "most", "chemical_potentials_from_elements_at_0_K_eV": {"In": -0.68, "Cd": 0.0}, "in_equilibrium_with": ["elemental Cd", "solid Ba₅Ta₄O₁₅ from the Materials Project", "solid Ba₂InTaO₆ from the Materials Project"]}, "unpaired_electrons": {"+1": 0, "0": 1, "-1": 0}}, "structure": {"cell": {"a": 5.885, "c": 7.273}, "sites": [["Ba", "1a", 0, 0, 0], ["Ba", "2d", "1/3", "2/3", 0.3369], ["Cd", "1b", 0, 0, 0.5], ["Ta", "2d", "1/3", "2/3", 0.832], ["O", "3e", 0.5, 0, 0], ["O", "6i", 0.1767, 0.8233, 0.6864]], "relaxed_in": "r²SCAN", "starting_structure": "a calculated one from the Materials Project"}, "ground_state": {"method": "r²SCAN", "program": "our DFT code", "energy_above_hull_meV_per_atom": 0, "magnetic_order": "none"}, "notes_on_the_results": {"notes": ["Aligned by the mean electrostatic potential, HSE06's valence-band top lies 0.74 eV below r²SCAN's, and its conduction-band bottom 0.28 eV above r²SCAN's, whose gap is 4.07 eV with the supercell's settings. These values leave out spin–orbit coupling, which narrows the ground state's gap by 0.14 eV. Unless it is said below, a deep level stays put while those edges move, so its depth changes by that edge's shift.", "The formation energies and levels are from single points in our DFT code with r²SCAN, at the same k-point, on the structures that VASP relaxed: the perfect cell's and the defect's at charges of +1 and −1, and also as the trapped electron distorts it. The elements' energies are our DFT code's too, as the chemical potentials are. The structures, the spins, the orbitals that decide which states count and the relaxation that follows a capture are VASP's. So are r²SCAN's own gap and band edges above.", "The charges' crossing (+1/−1) lies 4.93 eV above the valence-band top.", "At a charge of +1, it has 6 O at 2.17 Å, where Cd had 6 O at 2.25 Å. At a charge of −1, it has 6 O at 2.37 to 2.41 Å, where Cd had 6 O at 2.25 Å. At a charge of 0 the defect has the localised electron. 36% of its orbital is on one Ta, with 31% in all on three more Ta, up to 5.9 Å away. The first Ta's 6 bonds to O, of 1.92 to 2.08 Å, change by between −0.01 and +0.05 Å.", "The following capture's numbers are only for information, and aren't settled, since the energy of one of its two charges isn't. At a charge of 0 the defect can capture a hole from the valence-band top, which frees 4.82 eV. The atoms then move, by 1.5 amu^½ Å in mass-weighted distance, and give 0.49 eV to phonons, so the emission peaks at 4.33 eV. Of that relaxation, 0.24 eV is the correction for the cell's size, mostly for the ions' polarisation beyond it. The motion and its forces are only those within the cell. By the forces that set off that motion, the phonons' mean energy is 76 meV, and so the Huang–Rhys factor is 6.5. That makes the band 0.46 eV wide at half its height in the cold, and 0.48 eV at 300 K. The two states' parabolas cross 9.5 eV up, which is the classical barrier to capture without light. Any error in HSE06's gap passes into these energies.", "At a charge of 0 the electron is loosely trapped. In our tests such ones came out up to 1.1 eV deeper than in HSE06, so that charge's energy and levels aren't settled.", "These numbers aren't settled, and are only for information. The charges that came out stable are +1, 0 and −1. With the Fermi level at the valence-band top, the formation energy came out at 1.53 eV at a charge of 0. A localised carrier's energy is from an orbital of the distorted cell without it, and moves with its band edge from r²SCAN to HSE06. Counted from the valence-band top, the runs put the level (+1/0) at 4.82 eV and the level (0/−1) at 5.04 eV.", "O₂ is taken as no richer than at 1000 K and 1 bar, and all else is at 0 K. With the Fermi level less than 3.29 eV above the valence-band top its energy is below zero, so it would form until it had pushed the Fermi level back."]}, "run_times": {"this_property": ["Our DFT code, r²SCAN single point (15 atoms, 4×4×4 k-mesh): 4 s on 4 vCPUs (AMD EPYC 9R45).", "Our DFT code, HSE06 single point with band energies (15 atoms, 36 k-points, bands at 3 k-points): 76 s on 16 vCPUs (Intel Xeon).", "Our DFT code, r²SCAN single point with band energies (15 atoms, 100 k-points, bands at 4 k-points): 16 s on 4 vCPUs (Intel Xeon).", "Our DFT code, r²SCAN DFPT Γ-point phonons, permittivity and Born charges with their ground state (15 atoms, 4×4×4 k-mesh, further k-points of its own for the field's response): 34 s on 16 vCPUs (AMD EPYC).", "pydefect, finite-size charge corrections, 17 runs: 1 to 4 s each on 4 vCPUs (AMD EPYC), summing to 40 s.", "Our DFT code, r²SCAN single point, 4 runs (90 atoms, 1 k-point): from 57 s to 1.8 min (charged cell) on 4 vCPUs (Intel Xeon), summing to 5.9 min.", "Our DFT code, r²SCAN single point with band energies (15 atoms, 100 k-points, bands at 16 k-points): 23 s on 4 vCPUs (Intel Xeon).", "Its runs, timed or not, include those on the perfect crystal, and any on an element, but not those behind its hull of competing phases."]}}